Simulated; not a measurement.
{"formula": "BaScO2F", "space_group": "P4/mmm", "property": "band gap under pressure", "method": {"name": "r²SCAN, from cells of slightly less and more volume with the shape and atoms relaxed, at 0 K", "program": "dft", "known_error": "In our tests of r²SCAN on nine mostly stiff crystals without moments, the gap's dE/d ln V was on average 1.0 eV from the measured one and its dE/dP 7 meV per GPa, though a soft crystal's error per GPa can be many times that."}, "notes": ["The remaining notes are on the crystal's structure and ground state.", "The gap in r²SCAN is typically 20 to 30% too narrow, by our tests."], "values": {"gap_slope_with_pressure_meV_per_GPa": 21.4, "gap_slope_with_log_volume_eV": -2.75, "least_direct_gap_slope_with_log_volume_eV": -2.13, "hydrostatic_bulk_modulus_GPa": 128}, "structure": {"cell": {"a": 4.164, "c": 4.161}, "sites": [["Ba", "1a", 0, 0, 0], ["Sc", "1d", 0.5, 0.5, 0.5], ["O", "2e", 0, 0.5, 0.5], ["F", "1c", 0.5, 0.5, 0]], "relaxed_in": "r²SCAN", "starting_structure": "a calculated one from the Alexandria database"}, "ground_state": {"method": "r²SCAN", "program": "dft", "energy_above_hull_meV_per_atom": 75, "band_gap_eV": 3.62, "magnetic_order": "none"}, "notes_on_the_results": {"notes": ["With 2% less and more volume (steps of 0.02 in ln V), and the shape and atoms relaxed, the pressure changes by +2.68 and −2.45 GPa, which is a bulk modulus of 128 GPa. Each 1% of volume changes a by 0.31% and c by 0.38%.", "The r²SCAN gap changes by +55 meV when squeezed and by −55 meV when stretched, so dE/d ln V is −2.75 eV and dE/dP is 21.4 meV per GPa.", "The least direct gap changes by +41 meV when squeezed and by −44 meV when stretched, so its dE/d ln V is −2.13 eV and its dE/dP is 16.6 meV per GPa."]}, "run_times": {"this_property": ["r²SCAN relaxation in a fixed cell, 5 runs (5 atoms, 500 k-points, 1 step): 8 to 10 s each on 4 vCPUs (AMD EPYC), summing to 47 s.", "r²SCAN single point with band energies, 3 runs (5 atoms, 128 k-points, bands at 55 k-points): 8 s each on 4 vCPUs (AMD EPYC), summing to 24 s.", "Together these used 4.7 vCPU-minutes."]}}